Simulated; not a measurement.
{"formula": "CsLi3Np2S6", "space_group": "C2/m", "property": "magnetic ground state among collinear orders", "method": {"name": "r²SCAN+rVV10", "program": "dft", "known_error": "On compounds of Ce, Yb and the actinides in our tests, it told rightly whether a magnet has a net moment or is an antiferromagnet in 29 of 41, and gave moments to 30 of 43 that have no magnetic order."}, "notes": ["The moments are spins alone, and a site's is that within a sphere whose radius is about 0.4 of its atom's shortest bond.", "A label such as S2 counts that element's sites, in the structure's order.", "The values with spin–orbit coupling rest on a further run, with no atom moved and the spins started along c. All the others leave it out. A small change in an actinide's spin doesn't show that the coupling matters little.", "A partly filled 5f shell has several states in r²SCAN, and a calculation can end in one that is up to 0.1 eV per atom above the lowest, with another gap and another ranking of the magnetic orders.", "The moments on neptunium are the spins alone, without the orbital moment, which opposes the spin and is usually as large or larger. The real moments on neptunium, and their order, may be quite different, or they may vanish.", "The fillings of the 5f orbitals in these states weren't compared, so some of the difference between them may not be a coupling of the spins.", "r²SCAN puts the filled 5f levels of neptunium too high and the empty ones too low, so the real gap may be much wider than r²SCAN's.", "With spin–orbit coupling a gap in r²SCAN+rVV10 is usually too narrow, so it needn't be nearer the real one than the gap without."], "caution": "Some of these results are doubtful; see the notes after them.", "values": {"magnetic_order": "antiferromagnetic", "kind_of_order_is_decided_in_this_method": true, "net_moment_μB_per_formula_unit": 0.0, "site_moments_μB": {"Np": [2.84, -2.84], "S2": [0.05, -0.05], "S3": [0.04, -0.04]}, "with_spin_orbit": {"sizes_of_spin_moments_μB": {"Np": 2.66}}, "without_it_on_the_same_k_points": {"sizes_of_spin_moments_μB": {"Np": 2.84}}, "list_of_orders": [{"order": "spins opposed in half of the Np–Np pairs at 4.00 Å, 3/4 at 4.19 Å, all at 6.46 Å and 1/4 at 7.71 Å", "energy_meV_per_magnetic_atom": -98}, {"order": "spins opposed in none of the Np–Np pairs at 4.00 Å, all at 4.19 Å, all at 6.46 Å and none at 7.71 Å", "energy_meV_per_magnetic_atom": -89}, {"order": "the ground state's order (spins opposed in none of the Np–Np pairs at 4.00 Å, all at 4.19 Å, all at 6.46 Å and all at 7.71 Å)", "energy_meV_per_magnetic_atom": -89}, {"order": "spins opposed in none of the Np–Np pairs at 4.00 Å, all at 4.19 Å, none at 6.46 Å and all at 7.71 Å", "energy_meV_per_magnetic_atom": -88}, {"order": "spins opposed in all of the Np–Np pairs at 4.00 Å, half at 4.19 Å, none at 6.46 Å and half at 7.71 Å", "energy_meV_per_magnetic_atom": -85}, {"order": "parallel spins", "energy_meV_per_magnetic_atom": 0}]}, "structure": {"cell": {"a": 15.717, "b": 4.019, "c": 9.773, "beta": 96.13}, "sites": [["Cs", "2a", 0, 0, 0], ["Li", "2c", 0, 0, 0.5], ["Li", "4i", 0.3574, 0, 0.2988], ["Np", "4i", 0.3291, 0, 0.6558], ["S", "4i", 0.1604, 0, 0.5431], ["S", "4i", 0.2096, 0, 0.1834], ["S", "4i", 0.4914, 0, 0.7029]], "relaxed_in": "r²SCAN+rVV10", "starting_structure": "a calculated one from the Alexandria database"}, "ground_state": {"method": "r²SCAN+rVV10", "program": "dft", "energy_above_hull_meV_per_atom": 101}, "notes_on_the_results": {"notes": ["By their coarse meshes of k-points, the list's energies can be several meV off.", "Spins are parallel out to 4.02 Å, and opposed in all of the Np–Np pairs at 4.23 Å. The spins form alternating (001) layers, 3.0 to 6.7 Å apart.", "This is the lowest state found from 12 collinear starts. The list's distances and energies, per Np, are from rougher runs with fewer k-points, on the structure relaxed from parallel spins. With the two compared states relaxed and with the full k-points, this state lies 94 meV per Np below parallel spins. The order that is lowest in the list ends 1.6 meV per Np above this one. The list leaves out further states, from −88 up."]}}